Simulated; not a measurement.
{"material": "amorphous Ti₆₃La₃₇ oxide", "nominal_atomic_percent": {"La": 13.14, "O": 64.48, "Ti": 22.38}, "how_its_cells_were_made": "The learned potential PET-MAD-S 1.6 cooled 6 melts of about 101 atoms (starting temperature 3200 to 3800 K) at 71 to 83 K/ps, with its pressure corrected to DFT's, to 45% of their starting temperature, and then to 300 K in a few ps. VASP, in r²SCAN+rVV10 without spin, then relaxed each glass's atoms and volume at 0 K. Springs kept the hot anions from pairing. So fast a quench leaves more disorder than a real glass has, and the composition may really crystallise or unmix.", "cell": "Number 3 of 6. One cell's values scatter about the glass's.", "atoms_in_the_cell": {"La": 14, "O": 65, "Ti": 22}, "structure": {"method": "A learned potential's quench, last relaxed in r²SCAN+rVV10 by our DFT code.", "cubic_cell_side_angstrom": 10.996, "positions_angstrom": {"La": [[1.22, 5.79, 0.04], [9.17, 7.45, 9.98], [4.79, 7.71, 10.93], [4.53, 10.97, 2.52], [0.67, 9.34, 1.25], [6.19, 1.83, 10.48], [10.07, 6.88, 3.32], [0.05, 1.47, 3.21], [6.43, 7.52, 3.59], [4.46, 8.8, 6.74], [3.85, 4.41, 8.81], [4.38, 4.06, 2.0], [8.61, 1.41, 7.42], [1.08, 6.72, 7.12]], "O": [[8.77, 0.98, 3.15], [3.74, 0.81, 5.64], [7.64, 0.28, 9.48], [10.3, 2.01, 9.31], [8.4, 5.92, 8.05], [5.45, 2.05, 1.83], [8.51, 2.14, 0.73], [2.84, 3.8, 0.2], [7.22, 9.04, 10.63], [4.42, 3.21, 4.26], [0.71, 5.24, 2.52], [4.28, 7.58, 4.68], [10.74, 9.77, 3.45], [6.03, 5.09, 7.86], [9.74, 3.37, 3.94], [5.78, 4.14, 10.42], [2.59, 4.63, 5.79], [7.81, 3.8, 6.16], [8.39, 8.96, 8.0], [4.38, 1.75, 8.99], [8.8, 4.91, 10.82], [0.24, 0.82, 0.71], [3.19, 5.68, 3.52], [0.09, 5.39, 5.26], [3.31, 6.29, 9.94], [0.99, 0.27, 5.12], [1.7, 10.13, 10.14], [5.42, 8.5, 8.81], [4.44, 3.08, 6.71], [8.81, 9.52, 1.85], [5.54, 6.08, 1.67], [10.63, 7.4, 0.91], [2.44, 9.6, 3.29], [8.69, 10.54, 5.62], [7.97, 3.12, 9.18], [5.95, 10.6, 7.43], [2.01, 9.22, 6.35], [2.01, 2.07, 7.0], [6.92, 6.42, 10.37], [4.67, 8.59, 2.27], [1.29, 4.32, 8.56], [6.76, 2.2, 4.2], [1.85, 1.65, 9.75], [6.44, 1.85, 6.81], [0.23, 6.91, 9.12], [9.94, 9.98, 10.37], [3.6, 6.59, 6.97], [6.51, 10.06, 3.72], [6.93, 0.3, 1.32], [5.79, 5.26, 5.22], [2.44, 7.54, 1.36], [3.36, 10.7, 7.95], [6.91, 7.68, 6.19], [0.31, 0.22, 7.89], [8.1, 6.61, 2.07], [1.68, 3.02, 4.11], [8.49, 8.43, 4.24], [8.58, 5.9, 5.11], [0.13, 3.49, 0.46], [10.52, 8.33, 5.93], [4.35, 10.77, 10.97], [2.46, 1.64, 1.89], [7.15, 3.92, 2.09], [10.35, 3.04, 6.79], [1.41, 7.5, 4.16]], "Ti": [[1.46, 4.87, 4.07], [0.16, 0.27, 9.89], [7.22, 5.47, 1.07], [3.18, 0.24, 9.71], [4.76, 1.15, 7.23], [7.18, 4.86, 9.25], [1.03, 9.29, 4.65], [6.11, 3.22, 5.52], [3.09, 2.69, 5.36], [4.01, 5.79, 5.36], [8.28, 10.24, 3.61], [1.73, 0.1, 6.76], [1.66, 2.41, 0.48], [3.09, 7.8, 3.03], [0.67, 2.76, 8.07], [7.33, 5.91, 6.54], [8.18, 10.38, 0.39], [9.54, 4.21, 5.42], [7.3, 2.1, 2.45], [8.77, 8.8, 6.1], [6.87, 9.64, 8.77], [9.41, 3.17, 10.64]]}}, "density": {"method": "The volume that VASP's r²SCAN+rVV10 gave after the learned potential's quench.", "known_error": "It was 4% from the measured density (root mean square) in 45 oxide glasses and dense films.", "g_per_cm3": 5.04}, "thermal_conductivity": {"method": "Calculated by the harmonic theory of Allen and Feldman, in r²SCAN+rVV10 without spin, by our plane-wave PAW DFT code. That relaxed the cell's atoms again at its volume, to 0.003 eV/Å, and found its force constants by perturbation theory, at 500 eV and Γ. They were interpolated to 4×4×4 wavevectors, with the long-ranged forces of the Born charges. A mode's diffusivity sums its couplings to the others by the heat flux, and we gave that sum's delta function a Gaussian's standard deviation of 1.1 meV, which is four spacings of the lower half of the modes. The modes have Bose–Einstein statistics, and the structure is frozen at every temperature. Anharmonicity, the long free paths of sound waves, any electrons' heat and a film's interfaces are left out.", "known_error": "It usually reads low, and it failed its check on films. For about 55 bulk oxide glasses at room temperature, it gave a median 0.8 of the measured value, and 0.65 to 1.1 for eight in ten. About a quarter of those were measured as diffusivities, which we multiplied by our own heat capacities. For 19 oxide and nitride films the median was 0.8 too, but that range was 0.5 to 1.6, and it predicted the changes between one laboratory's films no better than assuming none. In–Zn and In–Ga–Zn oxides read 0.45 to 0.75, and no oxide of Hf or Zr could be checked. Other temperatures are nearly unchecked, and the cold values can be much lower still, as Si₃N₄'s was at 100 K.", "at_300_k_w_per_m_k": 0.839, "along_x_y_and_z_at_300_k_w_per_m_k": [0.894, 0.774, 0.848], "by_temperature_w_per_m_k": {"100 K": 0.403, "150 K": 0.565, "200 K": 0.687, "250 K": 0.775, "300 K": 0.839, "400 K": 0.919, "500 K": 0.964, "600 K": 0.991}}, "dielectric_response": {"method": "Perturbation theory in r²SCAN+rVV10 by our DFT code, on a shifted 2×2×2 mesh, with the ions' part from the harmonic modes at Γ. One soft mode can dominate that part in a cell.", "known_error": "These weren't themselves checked against measurements. In 356 oxide cells both constants were a median 2% above those of a method in VASP, whose static constant erred by about 25% against measured oxides. That one was 1.6 to 1.8 times too high for five of nine films with much La or Zr, and only 0.4 to 0.6 of the four highest measured constants, those of Nb₂O₅, SrTa₂O₆, LaLuO₃ and a bismuth borate.", "electronic_dielectric_constant": 4.76, "static_dielectric_constant": 24.5, "mean_born_charges_e": {"La": 4.39, "O": -2.53, "Ti": 4.68}}, "run_times": ["r²SCAN+rVV10 relaxation, perturbation theory with a field and Allen–Feldman sums in our DFT code (101 atoms): 596 s on 16 vCPUs (AMD EPYC)."]}